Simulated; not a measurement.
{"formula": "TlPdPS4", "space_group": "I4/mcm", "property": "effective masses", "method": {"name": "r²SCAN+rVV10 without spin–orbit coupling or phonons, as the bare bands' conductivity masses, averaged over each edge's carriers at 300 K", "program": "The DFT code and BoltzTraP2 26.3.1", "known_error": "In our tests against HSE06 with spin–orbit coupling, r²SCAN's mean masses were 8% off for the electrons of 12 semiconductors and 13% off for the holes of nine, which were mostly too light."}, "notes": ["A carrier's mass is the harmonic mean over directions.", "The distance to the next band is the least at one k-point, among the states within 0.1 eV of the edge.", "Spin–orbit coupling on its heavy atoms can change the masses markedly.", "Coordinates of k are in the reciprocal axes of the conventional cell.", "The remaining notes are on the crystal's structure and ground state.", "The gap in r²SCAN+rVV10 is typically 20 to 30% too narrow, by our tests."], "structure": {"cell": {"a": 7.792, "c": 12.306}, "sites": [["Tl", "4a", 0, 0, 0.25], ["Pd", "4d", 0, 0.5, 0], ["P", "4b", 0, 0.5, 0.25], ["S", "16l", 0.1413, 0.6413, 0.141]], "relaxed_in": "r²SCAN+rVV10", "starting_structure": "a calculated one, made by putting other elements into a structure from the Materials Project or the Crystallography Open Database and relaxing it with the learned potential PET-OMat"}, "values": {"electron_mass_mₑ": 0.8, "electron_masses_by_direction_mₑ": {"in the ab plane": 1.2, "along c": 0.49}, "electron_density_of_states_mass_mₑ": 1.6, "effective_density_of_conduction_states_at_300_K_per_cm3": 4.9e+19, "conduction_bottom_at": "Γ", "distance_to_the_next_conduction_band_eV": 0.0, "hole_mass_mₑ": 0.68, "hole_masses_by_direction_mₑ": {"in the ab plane": 0.54, "along c": 1.4}, "hole_density_of_states_mass_mₑ": 0.72, "effective_density_of_valence_states_at_300_K_per_cm3": 1.5e+19, "valence_top_at": "zone-boundary point k = (0, 0, 1)", "distance_to_the_next_valence_band_eV": 0.19}, "ground_state": {"method": "r²SCAN+rVV10", "program": "dft", "energy_above_hull_meV_per_atom": 11, "magnetic_order": "none"}, "notes_on_the_results": {"notes": ["Two bands meet at the conduction bottom, to within 5 meV."]}, "run_times": {"this_property": ["r²SCAN+rVV10 single point with band energies (14 atoms, 3×3×3 k-mesh, bands at 22 k-points): 12 s on 4 vCPUs (Intel Xeon).", "r²SCAN+rVV10 single point with band energies, 5 runs (14 atoms, 3×3×3 k-mesh): from 8 s (bands at 39 k-points) to 17 s (bands at 320 k-points) on 16 vCPUs, summing to 54 s.", "BoltzTraP2, band interpolation and Boltzmann transport (14 atoms, 4 bands, 402 irreducible k-points): 10 s on 4 vCPUs (Intel Xeon).", "Together these used 16 vCPU-minutes."]}}